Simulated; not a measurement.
{"step": "Rh(MeCp)(chd)* → Rh(cyclo[C(CH2)CHCHCHCH])(chd)* + H*", "covered_by": "O*, 12 in the cell, or 7.6 a nm²", "abbreviations": {"MeCp": "methylcyclopentadienyl, C6H7", "chd": "1,3-cyclohexadiene, C6H8"}, "face": "Rh(111)", "about": "Part of a network of reactions for the thermal atomic layer deposition of Rh on itself. The slab was cut from the crystal at rev-vdW-DF2's lattice (a = 3.811 Å), and is 6.6 Å thick, with its lowest 50% of atoms held. In rev-vdW-DF2's tests of this slab with Cl, CO and an adatom, a finer k-mesh than the energies' moved an energy of adsorption by up to 0.01 eV (0.6%), a wider cell (where the site was the same) by 0.04 eV (2.1%), and more held layers by 0.06 eV (3.0%), where the percentages are of those energies' mean size. The clean slab has no moment in rev-vdW-DF2, but r²SCAN+rVV10 has a magnetic state that is 3 meV an atom lower, which isn't used.", "method": "Plane-wave PAW DFT in our DFT code. rev-vdW-DF2 made the structures and vibrations, from starts that learned potentials proposed, and r²SCAN+rVV10, optB88-vdW and RPBE are single points on those structures. optB88-vdW is close kin to rev-vdW-DF2, so their agreement shows little. RPBE has no dispersion, so it binds large fragments too weakly, to the slab and to each other. A star marks what is adsorbed. Energies are electronic, with no zero-point energy unless they say so. PET-MAD ran with D3 dispersion. The slab is Rh100, with its lowest 50 atoms held, in a cell of 1.57 nm² by 27.5 Å, with a dipole correction. Its k-mesh is 2×2 shifted for structures and 3×3 for energies, which are extrapolated from a Gaussian smearing of 0.2 eV. Each energy had a search for lower electronic states. rev-vdW-DF2's also tested for a magnet, and the other methods have spin only where it found one. In a bond or a structure the slab's atoms are marked (s) and the layer's (l), and z is from the slab's highest atom under the layer alone. Atoms count as bonded within 1.22 times the sum of their covalent radii plus 0.1 Å, and hollows of different stacking aren't told apart. Wavenumbers are with the slab held still, so by the reduced mass the stretch of a bond to one of its atoms is too low, by up to about half where that atom is much the lighter. The layer is held still too, so the stretch of a heavy atom's bond to one of its light atoms can be several times too low. The layer's copies are spectators, and whatever the equation names is added to them. Every structure has that same count, which stay whole on the slab but are arranged anew, and its energy is taken against the layer alone, as its own search arranged it, which needn't be the lowest way. What is added can squeeze the spectators into the rest of a small cell, which can cost more than on a wide face at this coverage. Only a metal atom that is added, bare or in a complex, may bond to spectators, and not if one of its ligands is their like. Any other bond to one counts as another species, and so as another step. Whether such a layer would form, or last at a process's temperature, isn't tested here. Each reactant and product is at its lowest found, in a cell of its own with the whole layer. But Rh(MeCp)(chd)* was sought by landing the free molecule, so a lower form may lie behind a barrier. A path may pass through such a form, and the values still count from the given one.", "the_layer_alone_in_rev-vdW-DF2": {"copies_by_their_bonds": {"O to 3 Rh": 12}}, "search": "The learned potential PET-MAD began 18 scans and 40 guesses with the bonds half made, tried tops in 96 further arrangements of the spectators, and refined the lowest. DFT tried 3 of its lowest paths, and a lower one may exist. Moves between sites, of the spectators too, are taken to be faster than the step.", "known_errors": ["Against 15 barriers of small molecules on Ru, Rh, Ir and NiAl, derived from measurements (three are those of functionals that match molecular beams, one of them RPBE), the mean absolute error was 0.41 eV (46% of the mean size) in rev-vdW-DF2, 0.50 (55%) in r²SCAN+rVV10, 0.35 (39%) in optB88-vdW and 0.16 (18%) in RPBE. On average rev-vdW-DF2 put the 7 from the gas 0.56 eV (77%) too low, the 5 splittings on the surface 0.29 eV (31%) too low and the 3 recombinations 0.28 eV (22%) too high. In rev-vdW-DF2, 29 differences between them of over 0.2 eV (0.87 on average) were 58% off, and 86% had the right sign. So rev-vdW-DF2 missed our pass mark (0.2 eV and 25%, with differences under 50% off and 85% right in sign). RPBE met it. Trends between faces are barely tested. No measured case had a halogen, a precursor or a large ligand, or was on Mo or a silicide.", "In all 26 whole reactions that were checked against tabulated enthalpies (of metal halides, carbonyls and RuO₄), all four methods put the way from the gaseous precursor to the film too far uphill, by a mean 1.6 to 1.9 eV a molecule (47% to 57% of the mean size). Their spread doesn't show this error, and how it's shared among the steps is unknown.", "That check is of clean faces. Among spectators only two values were checked, water's binding among O on Ru and CO's barrier to burning among O on Rh (with 0.44 of a layer, against the measured 0.5), and the mean absolute error was 0.18 eV (20% of the mean size) in rev-vdW-DF2, 0.33 (37%) in r²SCAN+rVV10, 0.18 (21%) in optB88-vdW and 0.27 (30%) in RPBE. These are too few for a pass.", "A lower arrangement may exist. A fragment that is no step's reactant has seldom had such a start.", "Of 161 random states and tops on covered faces, a search twice as long from another seed found one lower by over 0.1 eV for 29 (18%), by 1.12 eV at most, and only a higher one for 25. It found one for 1 of the 2 that had none.", "In 14 random cases with no spin in the narrower cells, VASP's r²SCAN+rVV10 gave the saddles' heights over their two ends within 0.008 eV of this program's on average (1.0% of their mean size), and 0.04 eV at worst."], "outcome": "The top is a saddle that was converged on DFT's forces, with a negative curvature along its mode. DFT relaxations from its two sides gave the structures before and after it. Those could stop at 0.05 eV/Å, so either may be a shelf and no true minimum.", "top_above_the_reactants_eV": {"covered": {"r²SCAN+rVV10": 0.5, "optB88-vdW": 1.19, "RPBE": 1.97}, "clean": {"rev-vdW-DF2": 0.35, "r²SCAN+rVV10": 0.31, "optB88-vdW": 0.45, "RPBE": 0.53}}, "top_above_the_free_molecule_eV": {"covered": {"r²SCAN+rVV10": -0.83, "optB88-vdW": -0.23, "RPBE": 2.06, "signs": "differ, but only by RPBE's"}, "clean": {"rev-vdW-DF2": -1.0, "r²SCAN+rVV10": -1.42, "optB88-vdW": -0.92, "RPBE": 1.04}}, "rise_of_the_top_from_the_clean_face_eV": {"r²SCAN+rVV10": 0.6, "optB88-vdW": 0.68, "RPBE": 1.02, "signs": "agree"}, "rates": {"about": "By transition-state theory, at kT/h over the highest in free energy of the top and the two sides, with no tunnelling, diffusion or count of equivalent paths. Where two fragments meet, a constant is per site, and is to be multiplied by both coverages. The adsorbate's atoms vibrate harmonically on a rigid slab, with imaginary modes and those under 50 cm⁻¹ raised to that, which understates the entropy of what is loosely bound. They leave out the layer's own vibrations and the entropy of its arrangements. The products apart have no energy here, so no rise to them is counted.", "°C": [200, 300, 400], "forward": {"rev-vdW-DF2_zero_point_change_to_the_top_eV": -0.18, "rev-vdW-DF2_prefactor_over_the_top_at_300_°C_per_s": "7.0e+11", "log10_rate_constant_per_s": {"rev-vdW-DF2": [4.5, 5.8, 6.8], "r²SCAN+rVV10": [8.4, 9.0, 9.5], "optB88-vdW": [1.1, 3.0, 4.4], "RPBE": [-7.2, -3.9, -1.5], "range": [15.6, 12.9, 11.0], "range_without_RPBE": [7.3, 6.0, 5.1]}}, "from_the_gas": {"about": "Of an ideal gas that is trapped at every collision, and then either leaves or takes this step, on 15 sites a nm². It assumes a free way to where the path begins, which may be a ready hole in the layer, so the real chance may be orders of magnitude lower.", "collisions_per_site_and_s_at_10_Pa": [5000.0, 4500.0, 4200.0], "log10_chance_per_collision_if_the_way_in_is_free": {"rev-vdW-DF2": [-1.0, -1.6, -2.0], "r²SCAN+rVV10": [0.0, 0.0, 0.0], "optB88-vdW": [-1.6, -2.1, -2.5], "RPBE": [-26.0, -22.3, -19.6], "range": [26.0, 22.3, 19.6], "range_without_RPBE": [1.6, 2.1, 2.5]}}}, "in_rev-vdW-DF2": {"apart": {"Rh(MeCp)(chd)*": "no bond to the slab"}, "along_the_path": {"before": {"eV_against_the_top_on_the_structures_mesh": -0.39, "parting_C2–H3_Å": 1.12, "bonded": "C to 1 Rh (×2)"}, "top": {"eV_against_the_top_on_the_structures_mesh": 0.0, "parting_C2–H3_Å": 1.48, "bonded": "C to 1 Rh (×5); H to 1 Rh"}, "after": {"eV_against_the_top_on_the_structures_mesh": -0.54, "parting_C2–H3_Å": 2.41, "bonded": "C to 1 Rh (×4); H to 3 Rh"}}, "at_the_top": {"bonds_to_the_slab_Å": {"C2–Rh(s)": [2.27], "H3–Rh(s)": [1.66], "C7–Rh(s)": [2.28], "C9–Rh(s)": [2.44], "C11–Rh(s)": [2.45], "C13–Rh(s)": [2.3]}, "own_bonds_Å": {"Rh1–C6": 2.33, "C2–C6": 1.47, "Rh1–C7": 2.34, "C6–C7": 1.46, "Rh1–C9": 2.26, "C7–C9": 1.47, "Rh1–C11": 2.25, "C9–C11": 1.44, "Rh1–C13": 2.29, "C6–C13": 1.46, "C11–C13": 1.47, "Rh1–C15": 2.11, "Rh1–C17": 2.12, "C15–C17": 1.43, "Rh1–C19": 2.15, "C17–C19": 1.43, "C19–C21": 1.51, "C21–C24": 1.54, "Rh1–C27": 2.14, "C15–C27": 1.43, "C24–C27": 1.51}, "bader_charge_e": 0.42, "bader_charges_e": {"Rh1": 0.46, "C2": -0.09, "C6": -0.07, "C7": -0.16, "C9": -0.15, "C11": -0.15, "C13": -0.17, "C15": -0.08, "C17": -0.08, "C19": -0.07, "C21": 0.06, "C24": 0.06, "C27": -0.06}, "work_function_eV": {"the_layer_alone": 6.37, "with_it": 4.31}, "wavenumbers_cm-1": "895i 19 33 43 72 77 78 96 120 143 148 241 268 294 303 331 344 371 378 422 454 486 513 543 562 596 627 763 774 778 804 809 817 827 837 843 869 875 897 899 926 956 967 981 997 999 1015 1026 1054 1097 1104 1129 1161 1166 1200 1220 1250 1262 1304 1309 1312 1324 1378 1391 1408 1413 1414 1444 1447 1752 2903 2915 2956 2968 2985 3045 3047 3052 3081 3092 3093 3097 3114 3121", "to_the_nearest_spectators_Å": ["H10–O(l) 2.22", "H12–O(l) 2.22", "H8–O(l) 2.54"], "structure_Å": "Rh1 0.00 0.00 4.06; C2 -2.32 1.44 2.18; H3 -2.63 2.52 1.22; H4 -3.20 0.86 2.47; H5 -2.22 2.33 2.83; C6 -1.07 0.68 2.11; C7 0.28 1.23 2.09; H8 0.53 2.27 2.33; C9 1.23 0.11 2.16; H10 2.30 0.22 2.36; C11 0.48 -1.12 2.16; H12 0.88 -2.11 2.35; C13 -0.95 -0.78 2.12; H14 -1.75 -1.48 2.36; C15 -0.96 -0.19 5.93; H16 -2.04 -0.08 6.01; C17 -0.09 0.95 5.94; H18 -0.49 1.97 6.02; C19 1.28 0.68 5.65; H20 1.92 1.53 5.41; C21 1.98 -0.54 6.21; H22 2.88 -0.74 5.62; H23 2.32 -0.31 7.23; C24 1.05 -1.77 6.20; H25 1.49 -2.59 5.60; H26 0.91 -2.18 7.22; C27 -0.31 -1.42 5.62; H28 -0.95 -2.27 5.37; Rh(s) -2.55 1.47 -0.07; Rh(s) 0.14 1.46 -0.17; Rh(s) 1.43 -0.82 -0.08; Rh(s) -1.24 -0.86 -0.16; O(l) 4.12 0.56 1.14; O(l) 1.59 -3.84 1.15; O(l) 0.07 4.49 1.20"}}, "notes": ["Rh(MeCp)(chd)* is bound differently on the clean face (C to 1 Rh (×4)), so the two faces' values are of unlike states."], "doubts": ["The barrier to getting through the layer from the gas has no estimate here, and may be what limits this step.", "Some of these results are doubtful; see the notes after them."], "notes_on_the_results": {"doubts": ["Rh(MeCp)(chd)* has no bond to the surface, but a Bader charge of +0.54 e in rev-vdW-DF2. The energy of such a transfer of charge depends on the cell's area, and these functionals tend to overstate it."]}, "run_times": ["a search for a fragment's layers with the learned potential PET-MAD (133 atoms): 1,316 s on 16 vCPUs (AMD EPYC).", "anneals by molecular dynamics, and relaxations with a learned potential, and not DFT (112 atoms): 91 s on one shared H100.", "relaxations with a learned potential, and not DFT (112 atoms): 1 s on one shared H100.", "rev-vdW-DF2 relaxation of a slab in our DFT code, 5 runs (112 atoms): 83 to 133 s each on 16 vCPUs (AMD EPYC, Intel Xeon).", "rev-vdW-DF2 single point on a slab in our DFT code, with a search for lower electronic states, 4 runs (112 to 140 atoms): 72 to 1,720 s each on 16 vCPUs (AMD EPYC, Intel Xeon).", "a search for a fragment's poses with the learned potential PET-MAD (128 atoms): 1,132 s on 16 vCPUs (AMD EPYC).", "a search for a step's saddles with the learned potential PET-MAD, 2 runs (128 to 140 atoms): 939 to 2,961 s each on 16 vCPUs (AMD EPYC, Intel Xeon).", "a search for a fragment's poses among spectators with the learned potential PET-MAD (140 atoms): 518 s on 16 vCPUs (Intel Xeon).", "rev-vdW-DF2 search for a saddle and its ends in our DFT code, with the learned potential PET-MAD choosing the steps (140 atoms): 4,250 s on 16 vCPUs (Intel Xeon).", "r²SCAN+rVV10 single point on a slab in our DFT code, with a search for lower electronic states, 2 runs (112 to 140 atoms): 408 to 454 s each on 16 vCPUs (AMD EPYC).", "optB88-vdW single point on a slab in our DFT code, with a search for lower electronic states, 2 runs (112 to 140 atoms): 104 to 155 s each on 16 vCPUs (AMD EPYC).", "RPBE single point on a slab in our DFT code, with a search for lower electronic states, 2 runs (112 to 140 atoms): 100 to 119 s each on 16 vCPUs (AMD EPYC).", "rev-vdW-DF2 force constants of an adsorbate by finite differences in our DFT code, 5 runs (140 atoms): 1,401 to 4,750 s each on 16 vCPUs (AMD EPYC, Intel Xeon)."]}